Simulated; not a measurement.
{"formula": "Sr2CuCrO3S", "space_group": "P4/nmm", "property": "lattice thermal conductivity", "of": {"temperature_K": 300}, "method": {"name": "the phonons' Boltzmann equation with three-phonon, four-phonon and isotope scattering but none by spins, and wave-like tunnelling between branches, on forces from r²SCAN", "program": "The DFT code, phono3py 4.13 and FourPhonon 1.3, with our own scripts for the force constants", "known_error": "In our test of r²SCAN near 300 K on 7 crystals with such strongly damped phonons, it was typically a factor of 1.4 from the measured value, and mostly too low. None of those was a metal or a magnet, or held hydrogen."}, "notes": ["The crystal is taken as perfectly ordered, and any mixing of its elements on one kind of site, as in a solid solution, would usually lower the conductivity, and greatly if their masses differ widely.", "The conductivity is a mean over directions, for the perfect lattice as it is at 0 K, whether or not that survives to this temperature.", "The force constants were fitted to the forces in 34 randomly displaced supercells, with Born charges found by perturbation theory with PBEsol+U, on the crystal as relaxed in that, with a U of 2.8 eV on Cr.", "The strongest bonds set the cubic forces' share, which says little of a loosely held atom.", "The carriers' medians are weighted by the heat that each mode carries, and that of the free path needn't be the product of the other two. These medians follow whichever modes still carry the heat, so more scattering can raise them.", "The carriers' speed along a direction is only its part that way, and the figures that name no direction are of the mean.", "Branches are counted from the lowest at each wavevector.", "The phonons' mesh has 507 wavevectors, and a listed mode's share of the heat is that of all its equivalent wavevectors together. The modes nearest Γ also stand for the longer waves that the mesh misses, so their shares, and those of the lowest frequencies, depend on the mesh. The four-phonon rates are sampled at random, so the lifetime and share of a mode that is scattered mostly that way can be far off.", "Tunnelling between branches is in the conductivity, and is left out of the shares of the heat and of the medians.", "An element's sites are numbered in the order in which the structure lists them.", "The heat capacity and the diffusivity too are the vibrations' alone.", "Wavevectors q are in the reciprocal axes of the conventional cell.", "The remaining notes are on the crystal's structure and ground state.", "r²SCAN can choose the wrong magnetic order, or give one to a crystal that really has none."], "caution": "Some of these results are doubtful; see the notes after them.", "values": {"conductivity_W_per_m_K": 2.3, "conductivity_by_axis_W_per_m_K": {"a": 2.8, "b": 2.8, "c": 1.3}, "isotopically_pure_conductivity_W_per_m_K": 2.3, "conductivity_in_100_nm_grains_W_per_m_K": 1.8, "conductivity_by_axis_within_one_100_nm_grain_W_per_m_K": {"a": 2.3, "b": 2.3, "c": 0.82}, "frequency_below_which_heat_is_carried_in_100_nm_grains_cm-1": {"50%": 111, "90%": 380}, "percent_of_heat_by_the_lowest_three_branches_in_100_nm_grains": 36, "lattice_thermal_diffusivity_mm2_per_s": 0.93, "isochoric_heat_capacity_MJ_per_m3_K": 2.43, "heat_carriers": {"median_free_path_nm": 7.1, "median_speed_km_per_s": 2.5, "median_lifetime_ps": 3.3, "percent_of_heat_capacity_that_carries_half_the_heat": 1.1}, "heat_carriers_along_the_best_direction": {"median_speed_km_per_s": 1.9, "median_lifetime_ps": 2.2, "percent_of_heat_capacity_that_carries_half_the_heat": 1.6}, "heat_carriers_along_the_worst_direction": {"median_speed_km_per_s": 3.1, "median_lifetime_ps": 22, "percent_of_heat_capacity_that_carries_half_the_heat": 0.04}, "frequency_below_which_heat_is_carried_cm-1": {"50%": 62, "90%": 360}, "percent_of_heat_by_frequency_cm-1": {"0 to 50": 44, "50 to 100": 13, "100 to 150": 14, "150 to 200": 4, "200 to 250": 5, "250 to 300": 4, "300 to 350": 6, "350 to 400": 4, "400 to 450": 2, "over 450": 5}, "percent_of_heat_by_branch": {"1": 17, "2": 18, "3": 14, "4": 2, "5": 4, "6": 0, "7 to 48": 45}, "modes_that_carry_the_most_heat": [{"branch": 3, "at": "q = (1/13, 0, 0)", "equivalent_wavevectors": 4, "frequency_cm-1": 41, "speed_km_per_s": 5.7, "lifetime_ps": 14, "percent_of_heat": 5.7}, {"branch": 3, "at": "q = (0, 0, 1/3)", "equivalent_wavevectors": 2, "frequency_cm-1": 35, "speed_km_per_s": 4.6, "lifetime_ps": 32, "percent_of_heat": 5.2}, {"branch": 1, "at": "q = (1/13, 0, 0)", "equivalent_wavevectors": 4, "frequency_cm-1": 22, "speed_km_per_s": 3.4, "lifetime_ps": 29, "percent_of_heat": 4.1}, {"branch": 2, "at": "q = (1/13, 0, 0)", "equivalent_wavevectors": 4, "frequency_cm-1": 23, "speed_km_per_s": 3.4, "lifetime_ps": 28, "percent_of_heat": 3.9}, {"branch": 2, "at": "q = (1/13, 0, 1/3)", "equivalent_wavevectors": 8, "frequency_cm-1": 33, "speed_km_per_s": 3.0, "lifetime_ps": 16, "percent_of_heat": 3.5}, {"branch": 1, "at": "q = (1/13, 0, 1/3)", "equivalent_wavevectors": 8, "frequency_cm-1": 29, "speed_km_per_s": 2.5, "lifetime_ps": 23, "percent_of_heat": 3.4}, {"branch": 5, "at": "q = (1/13, 0, 1/3)", "equivalent_wavevectors": 8, "frequency_cm-1": 54, "speed_km_per_s": 4.9, "lifetime_ps": 5.4, "percent_of_heat": 3.1}, {"branch": 1, "at": "q = (1/13, 1/13, 0)", "equivalent_wavevectors": 4, "frequency_cm-1": 31, "speed_km_per_s": 3.3, "lifetime_ps": 20, "percent_of_heat": 2.4}], "heat_capacity_weighted_anharmonic_linewidth_percent_of_frequency": 6.6, "that_linewidth_without_four_phonon_scattering_percent": 3.4, "cubic_forces_at_classical_thermal_displacements_percent_of_harmonic": 17, "four_phonon_percent_of_heat_carrying_phonons_scattering": 17, "tunnelling_percent_of_conductivity": 12}, "structure": {"origin_choice": 2, "cell": {"a": 3.901, "c": 15.342}, "sites": [["Sr", "2c", 0.25, 0.25, 0.1855], ["Sr", "2c", 0.25, 0.25, 0.4122], ["Cu", "2a", 0.75, 0.25, 0], ["Cr", "2c", 0.25, 0.25, 0.6945], ["O", "2c", 0.25, 0.25, 0.5719], ["O", "4f", 0.75, 0.25, 0.2895], ["S", "2c", 0.25, 0.25, 0.9087]], "relaxed_in": "r²SCAN", "starting_structure": "a calculated one from the Materials Project"}, "ground_state": {"method": "r²SCAN", "program": "dft", "energy_above_hull_meV_per_atom": 25, "magnetic_order": "antiferromagnetic"}, "notes_on_the_results": {"notes": ["The forces are those of the antiferromagnetic state that was calculated, at 0 K. Its spins then have less symmetry than the crystal, so the fit averages the force constants over their domains, and misses the harmonic forces by 0.8%. Heat that the spins carry is left out, and so is their scattering of phonons. That scattering would lower the lattice's part, above all where the spins are disordered. In our test at 300 K, MnF₂, MnO and MnTe, and NiO and Fe₂O₃ with a U, came out at 0.7 to 1.4 times their measured conductivities, but Cr₂O₃ at 3.4 times.", "The conductivity would be 29% higher without four-phonon scattering, and 1% lower in the relaxation-time approximation.", "Our own correction for the longest sound waves, which phono3py's mesh samples poorly, gives 13% of the conductivity.", "The grains' walls are taken to scatter every phonon. The conductivity in grains includes 0.27 W/(m K) of tunnelling, which was calculated again with the walls' scattering added to the modes' widths. The values by axis within one grain include tunnelling.", "Tunnelling isn't calculated again for the mean values without four-phonon scattering and with one isotope of each element, but is held at 0.27 W/(m K).", "By the fitted force constants, the lowest optical mode at Γ is 60 cm⁻¹, moving the atoms mostly perpendicular to c, with 52% of its kinetic energy on Sr (35% on Sr1 and 17% on Sr2), 15% on Cr, 14% on Cu and 12% on O (10% on O2); and the lowest mode of the waves that double the cell, at Z, is 35 cm⁻¹, moving the atoms mostly perpendicular to c, with 42% of its kinetic energy on Cu, 30% on Sr (24% on Sr1) and 13% on S. Under 40 cm⁻¹ the fit can be off by tens of cm⁻¹, and can hide a weak instability. A mode can be low because its atoms are heavy, so these shares needn't show which atom is held most loosely.", "At 300 K its phonons are strongly damped. Heat then also shifts their frequencies, which is left out, and can change the value by a third or more.", "A separate calculation of its harmonic spectrum, by frozen waves, found no imaginary mode at its own wavevectors.", "The remaining notes are on the crystal's structure and ground state.", "Without a U, the gap in r²SCAN of a compound with moments on an open d shell can be several times too narrow."]}, "run_times": {"this_property": ["Drawing of randomly displaced supercells: 2 s on 4 vCPUs (Intel Xeon).", "r²SCAN single point, 38 runs (spin-polarised): from 24 s (96 atoms, 3 k-points) to 4.6 min (160 atoms, 4 k-points) on 16 vCPUs, summing to 61 min.", "PBEsol+U single point (32 atoms, 18 k-points, spin-polarised): 28 s on 4 vCPUs (AMD EPYC).", "PBEsol+U single point (32 atoms, 100 k-points, spin-polarised): 29 s on 16 vCPUs (AMD EPYC).", "PBEsol+U relaxation (32 atoms, 18 k-points, spin-polarised, 7 steps): 13 s on 16 vCPUs (AMD EPYC).", "PBEsol+U single point with band energies, 4 runs (32 atoms, 100 k-points, spin-polarised): from 22 s (bands at 5 k-points) to 47 s (bands at 47 k-points) on 16 vCPUs, summing to 2.1 min.", "PBEsol+U DFPT permittivity and Born charges with their ground state (32 atoms, 32 k-points, further k-points of its own for the field's response, spin-polarised): 1.7 min on 16 vCPUs (AMD EPYC).", "phono3py and FourPhonon, phonon Boltzmann transport with three-phonon scattering and randomly sampled four-phonon processes, after a fit of force constants to given forces (16 atoms, 507 three-phonon q-points): 3.5 min on 16 vCPUs (Intel Xeon).", "Together these used 19 vCPU-hours."]}}